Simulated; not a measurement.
{"film": "amorphous Ga–Zn oxide (Ga:Zn = 1:1)", "defect": "one H in an oxygen vacancy", "method": "Plane-wave PAW DFT in VASP 6.6.1, with the potentials In_d, Ga_d_GW, Zn, O and H, at 450 eV, in a periodic amorphous cell of about 72 metal atoms, made self-consistent at the one k-point (¼, ¼, ¼). Each run begins with a rough one in PBEsol, which in a charged cell gives a BRMIX warning, as it starts from neutral atoms. Every run is a single point at a structure that r²SCAN relaxed in our DFT code, in a cell that a learned potential had quenched. A defect's structure is a minimum from a search about one site. It needn't be the lowest there, nor its charge the stable one. The cell has one defect for about 100 O, and a uniform background cancels any charge. Its O are matched to the perfect film's by the least movement, which also names any vacant site, and a distance from the defect is from the nearest of that site and its H. r²SCAN and LAK are meta-GGAs, and HSE06 is a screened hybrid. A quadrupole coupling, as NMR sees it, is C_Q = eQV_zz/h, where V_zz is the largest principal value in size of the electric field gradient at the nucleus, with the atoms at rest and no spin. η is that tensor's asymmetry, from 0 to 1, and near 1 the sign of C_Q means little. Q is 2.85783 for ²H, −25.58 for ¹⁷O, 772 for ¹¹⁵In, 107 for ⁷¹Ga and 122 for ⁶⁷Zn, in mb (Pyykkö, Mol. Phys. 116, 1328, 2018), the last good to 8%. The cores are frozen, so their polarisation is left out. The atoms described are any H, any hydroxyl's O, the nearest metal to any H on metal and, where electrons are trapped, the nearby metal or pair of metals whose spheres gain most s electrons in r²SCAN. Beside an H, those must also match the metals that hold the electrons in our DFT code. If that leaves no O or no metal, the most changed one is added, which is that within 4 Å whose 1s level the defect moves most, up or down. In, Ga and Zn count as bonded to O within 2.65, 2.35 and 2.5 Å, and to H within 2.45, 2.2 and 2.25, and H to O within 1.3.", "film's_making": "The film is modelled by 8 cubic, periodic and stoichiometric cells of 162 atoms, with no surface and no hydrogen of their own. A learned potential cooled each from a melt, at 10 K/ps from 1,900 to 700 K, at no pressure. r²SCAN relaxed the cells to zero pressure, though a cube keeps a shear stress of about 1 GPa, and aged them: it put a vacancy (neutral, and +2) or a proton at each O, or a hydride beside each metal atom, relaxed, undid that and relaxed again, and kept any form that was over 0.04 eV lower with no O–O or metal–metal bond. A wider search can still find lower ones. A sputtered or ALD film isn't made so, and its structure may differ.", "known_errors": "Against PySCF's r²SCAN with all electrons in 11 small molecules, the gradients at In, Ga and Zn were on average 10 to 12% too small with the usual potentials, and 2 to 4% with semicore ones, which free the next s and p shells. With either they were about 4% too small at O, and 3% too large at H. In four cells of amorphous InGaZnO₄, semicore potentials raised In's by 10%, Ga's by 9% and Zn's by 4%. No value here is corrected for that. In five defects' cells with the usual potentials, a cutoff of 600 eV or four k-points moved an element's in r²SCAN by under 1% on average. No larger cell was tried, and no second code has repeated a film.", "lab_check": "Against seven measured couplings of Zn, Ga and O in crystalline oxides and hydroxides, r²SCAN's median miss was 20%, which misses our bar of 15%, LAK's 20% and HSE06's 18%. r²SCAN's were 20 to 26% too small at three Ga, 43% at the one Zn, and up to 17% too large at three O. With semicore potentials, which we tried afterwards, its median miss was 18%. We found none at In or H, or in a film.", "series": "Quadrupole couplings: single H atoms in oxygen vacancies in amorphous Ga–Zn oxide (Ga:Zn = 1:1)", "cell": {"name": "cell 7, site 82", "atoms_with_no_defect": "Ga36 Zn36 O90", "side_Å": 12.69, "film's_density_g/cm³": 5.17}, "charge": "+1", "hydrogen_is": "H on metal", "metals_about_the_vacant_site_in_the_perfect_film": "GaZn2", "atoms_within_4_Å_of_the_defect_or_described_below,_by_their_numbers_in_this_cell,_xyz_in_Å": "the vacant site: 0.64 0.02 0.02; H 161: 0.00 0.00 0.00; Zn 47: -0.74 0.43 -1.41; Ga 2: -0.63 0.25 1.64; Zn 52: 2.30 1.55 0.43; O 150: 0.66 1.69 1.74; O 131: -1.71 -1.26 1.38; O 121: 1.57 -1.45 -2.22; Zn 57: -2.03 -1.97 -0.35; O 83: 3.14 0.73 -1.18; Ga 33: 1.91 0.39 -2.54; O 104: 0.41 1.39 -2.56; O 76: -1.75 -1.10 -2.17; O 144: -2.07 1.65 1.62; O 74: -2.42 1.38 -1.38; O 97: 0.27 -3.16 -0.26; O 117: 0.28 -0.44 3.19; Ga 15: 1.94 -2.77 -1.00; Ga 31: 0.13 3.30 0.98; O 147: 1.61 3.38 -0.09; Ga 26: -2.63 2.49 0.06; O 91: 3.36 -2.57 0.17; O 143: -1.21 3.68 -0.25", "nuclei": [{"nucleus": "²H of atom 161", "is": "an H on metal", "neighbours_(and_how_many_O_each_metal_has)": "Zn at 1.65 Å (3 O), Ga at 1.78 Å (4 O); nearest O at 2.52 and 2.53 Å", "C_Q_MHz": {"r²SCAN": 0.064, "LAK": 0.066, "HSE06": 0.066}, "η": {"r²SCAN": 0.32, "LAK": 0.32, "HSE06": 0.33}}, {"nucleus": "¹⁷O of atom 150", "is": "the most changed O within 4 Å", "neighbours_(and_how_many_O_each_metal_has)": "Ga at 1.86 Å (4 O), Ga at 1.94 Å (4 O), Zn at 2.10 Å (4 O), Zn at 2.25 Å (5 O)", "from_the_defect_Å": 2.4, "in_the_perfect_film": "Ga at 1.88 Å (5 O), Ga at 1.89 Å (4 O), Zn at 1.95 Å (5 O), Zn at 2.47 Å (5 O)", "moved_from_there_Å": 0.48, "in_the_perfect_film_in_r²SCAN": {"C_Q_MHz": 3.56, "η": 0.65}, "C_Q_MHz": {"r²SCAN": 2.07, "LAK": 1.99, "HSE06": 2.13}, "η": {"r²SCAN": 0.84, "LAK": 0.81, "HSE06": 0.9}}, {"nucleus": "⁶⁷Zn of atom 47", "is": "the nearest metal to an H on metal", "neighbours": "O at 1.88, 1.93 and 1.99 Å; H at 1.65 Å; nearest metal Ga at 2.88 Å", "from_the_defect_Å": 1.65, "in_the_perfect_film": "O at 1.91, 1.94, 1.94 and 2.04 Å; nearest metal Ga at 2.84 Å", "moved_from_there_Å": 0.17, "in_the_perfect_film_in_r²SCAN": {"C_Q_MHz": 20.5, "η": 0.43}, "C_Q_MHz": {"r²SCAN": 15.6, "LAK": 15.9, "HSE06": 16.3}, "η": {"r²SCAN": 0.67, "LAK": 0.64, "HSE06": 0.65}}], "other_atoms_within_4_Å": {"columns": "the atom (and its neighbours), its distance from the defect in Å, C_Q in MHz in the perfect film in r²SCAN, the same here in r²SCAN, LAK and HSE06, and η here in r²SCAN", "rows": ["Ga 2 (4 O and 1 H, was 4 O) 1.78 31.3 22.4 22.4 23.3 0.93", "Zn 52 (4 O, was 5 O) 2.30 -20.6 14.6 15.1 15.0 0.87", "O 131 (Ga2Zn) 2.53 5.90 5.65 5.25 5.84 0.29", "O 121 (Ga2Zn) 2.84 4.22 4.24 3.96 4.42 0.87", "Zn 57 (4 O) 2.85 21.1 19.8 20.3 20.5 0.68", "O 83 (GaZn3) 2.86 3.03 3.65 3.50 3.75 0.58", "Ga 33 (4 O) 2.88 21.8 22.5 22.5 23.2 0.40", "O 104 (GaZn2) 2.93 -5.12 5.25 4.88 5.46 0.74", "O 76 (Ga2Zn2) 3.00 -4.09 -3.81 -3.62 -3.97 0.18", "O 144 (Ga2Zn) 3.10 4.47 5.35 5.02 5.54 0.47", "O 74 (Ga2Zn) 3.11 4.09 -3.81 -3.58 -4.00 0.91", "O 97 (Ga2Zn) 3.18 -3.49 -3.63 -3.47 -3.76 0.56", "O 117 (Ga2Zn) 3.22 4.50 -5.59 -5.32 -5.81 0.77", "Ga 15 (4 O) 3.24 13.2 -12.0 -12.0 -12.4 0.92", "Ga 31 (4 O, was 5 O) 3.44 -11.8 18.5 18.5 19.0 0.65", "O 147 (GaZn3) 3.50 -2.56 -2.12 -2.01 -2.22 0.52", "Ga 26 (4 O) 3.63 14.7 11.2 11.4 11.9 0.35", "O 91 (Ga3) 3.76 -4.01 -4.16 -3.95 -4.30 0.90", "O 143 (Ga3) 3.88 4.34 5.36 5.03 5.58 0.45"]}, "run_times": ["r²SCAN ground state, with core levels and field gradients, in VASP, 2 runs (162 atoms): 536 to 645 s each on 16 vCPUs (AMD EPYC).", "LAK ground state, with core levels and field gradients, in VASP (162 atoms): 380 s on 16 vCPUs (Intel Xeon).", "HSE06 ground state, with core levels and field gradients, in VASP (162 atoms): 3,400 s on 16 vCPUs (AMD EPYC)."]}